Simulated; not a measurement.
{"material": "amorphous Ca₀.₇Sc₀.₃O₁.₁₅ on 4H-SiC", "family": "amorphous insulators on GaN and silicon carbide", "design": {"channel": "4H-SiC", "host": "Ca", "guest": "Sc", "share": 0.3, "nitrogen": 0}, "what": "one cell of amorphous Ca₀.₇Sc₀.₃O₁.₁₅", "formula": "Ca37Sc16O61", "method": "Quenched from the melt with the learned potential PET-MAD, which also gave the vibrations, and relaxed with its cell in r²SCAN (our DFT code). The gap with vibrations is from one snapshot, so its difference from the gap at rest is noisy. A gap is at Γ. It passes over one filled level for every 20 anions, and up to as many empty ones that are spread over fewer than ten atoms. Our DFT code is version 0.2.0, and VASP is version 6.6.1, in our patched build r10. PET-MAD gives forces in two ways, as the gradient of its energy and by a quicker direct prediction, which needn't agree with it. This cell was quenched with the gradient, and the glasses in the method's own check against measurements with the direct forces. The optical permittivity is from r²SCAN in VASP.", "check_against_measurements": {"summary": "Barriers for holes were compared with 18 photoemission values from three groups, mostly of simple oxides on GaN. A change of insulator within one group's values was 0.63 eV off, against 1.03 eV for predicting no change, but among the metal oxides alone it was hardly better than predicting no change. Barriers for electrons failed the same check (1.6 eV off, no better than no change), and oxynitrides, the interface's own dipole and the other properties are unchecked.", "properties": {"barrier for holes": {"bar": "missed, with an error in a change of 0.63 eV, where 0.5 was allowed and predicting no change gives 1.03", "least_change_taken_as_resolved": "0.65 eV"}}, "failed": {"barrier for electrons": "an error in a change of 1.63 eV, against a bar of 0.50 and 1.60 for predicting no change"}}, "known_limit": "Against 12 measured cases on GaN and SiC, ten of this method's conduction edges were within about 0.8 eV, as often high as low. MgO's was about 3 eV too low, and that of an oxide of Al and Ti 1.5 eV too high. So a change in the barrier for electrons between insulators was no better than predicting none.", "caveats": ["By our own rule, a cell is partly crystallised if its cations' strongest Bragg peak is over half a perfect crystal's. Glassy ones have 0.15 to 0.4 of it, and some lie between.", "The hybrid's gaps of these glasses can miss those of real films by about 2 eV either way. Silica's is 9.9 eV against a measured 8.9 (Afanas'ev and Stesmans, 2000), and MgO's barriers on GaN are 2.3 eV for holes and 0.1 for electrons, against a measured 1.2 and 2.8 (Supardan and colleagues, 2019)."], "quench_ps": 13.8, "partly_crystallised": false, "density_g_cm3": 3.122, "optical_permittivity_zz": 3.493, "gap_ev": {"r2scan": 3.682, "hse06": 4.631, "dielectric_dependent_pbe0": 5.673, "dielectric_dependent_pbe0_with_vibrations": 5.492}, "cations": {"Ca": {"anions_around": 5.568, "median_bond_angstrom": 2.35}, "Sc": {"anions_around": 5.0, "median_bond_angstrom": 2.069}}, "largest_force_left_ev_angstrom": 0.034, "structure_from_learned_potential": {"lattice_angstrom": [[11.977, 0.0, 0.0], [0.0, 11.977, 0.0], [0.0, 0.0, 11.977]], "sites_fractional": [["O", 0.9896, 0.7337, 0.5327], ["O", 0.2382, 0.5059, 0.2221], ["Sc", 0.9021, 0.5926, 0.5326], ["Ca", 0.5531, 0.0885, 0.6331], ["Ca", 0.3573, 0.0794, 0.8587], ["O", 0.1986, 0.5603, 0.4674], ["O", 0.7387, 0.7412, 0.7965], ["Ca", 0.0249, 0.9679, 0.2156], ["Ca", 0.4809, 0.7685, 0.48], ["O", 0.6934, 0.4148, 0.6472], ["Ca", 0.8055, 0.3423, 0.5084], ["O", 0.6218, 0.82, 0.3392], ["Sc", 0.0564, 0.7239, 0.0419], ["Ca", 0.5083, 0.975, 0.3436], ["Ca", 0.7408, 0.8203, 0.4956], ["Ca", 0.3478, 0.088, 0.148], ["Ca", 0.2362, 0.0456, 0.3786], ["O", 0.0427, 0.8116, 0.8997], ["Ca", 0.4274, 0.8635, 0.0068], ["O", 0.4395, 0.6814, 0.0407], ["O", 0.6612, 0.367, 0.3929], ["O", 0.1357, 0.306, 0.6918], ["Ca", 0.3915, 0.5818, 0.6633], ["Ca", 0.5772, 0.5705, 0.9585], ["O", 0.9139, 0.2095, 0.3965], ["O", 0.115, 0.3597, 0.9243], ["O", 0.3536, 0.8958, 0.4258], ["Ca", 0.1172, 0.4581, 0.0809], ["O", 0.1722, 0.0815, 0.2068], ["Ca", 0.6766, 0.1649, 0.161], ["O", 0.8822, 0.9245, 0.3576], ["O", 0.986, 0.4365, 0.5302], ["Sc", 0.8626, 0.0553, 0.711], ["O", 0.1964, 0.6028, 0.9738], ["O", 0.3003, 0.2735, 0.0997], ["Ca", 0.8233, 0.3895, 0.001], ["Ca", 0.7972, 0.0731, 0.444], ["O", 0.8576, 0.9338, 0.6049], ["O", 0.4498, 0.5886, 0.4898], ["O", 0.1852, 0.326, 0.4624], ["O", 0.6993, 0.7624, 0.0964], ["O", 0.3745, 0.6823, 0.2791], ["Sc", 0.121, 0.9526, 0.8354], ["Ca", 0.1266, 0.199, 0.07], ["Sc", 0.074, 0.224, 0.8219], ["O", 0.9649, 0.5694, 0.0292], ["Sc", 0.6175, 0.0893, 0.915], ["O", 0.3752, 0.0864, 0.6812], ["O", 0.9445, 0.1251, 0.1229], ["Sc", 0.1484, 0.44, 0.5864], ["Ca", 0.2972, 0.9387, 0.6137], ["Ca", 0.066, 0.4704, 0.3519], ["Sc", 0.4518, 0.2994, 0.0511], ["O", 0.5537, 0.9322, 0.8822], ["Sc", 0.8481, 0.1183, 0.981], ["O", 0.7196, 0.2225, 0.9819], ["Sc", 0.7262, 0.5753, 0.7283], ["O", 0.6427, 0.1072, 0.3363], ["O", 0.1721, 0.113, 0.906], ["Ca", 0.03, 0.5274, 0.8399], ["Ca", 0.5392, 0.3791, 0.776], ["O", 0.4476, 0.4168, 0.9374], ["Ca", 0.9142, 0.773, 0.7269], ["O", 0.1547, 0.0687, 0.5342], ["O", 0.2823, 0.907, 0.8854], ["O", 0.7204, 0.4638, 0.8713], ["O", 0.6581, 0.5421, 0.1438], ["O", 0.194, 0.7598, 0.1425], ["O", 0.0189, 0.0667, 0.7548], ["O", 0.3902, 0.1446, 0.3223], ["Sc", 0.9321, 0.2464, 0.2396], ["O", 0.4167, 0.3912, 0.3663], ["Ca", 0.1729, 0.7073, 0.5776], ["Ca", 0.3236, 0.2413, 0.5865], ["Ca", 0.9902, 0.7562, 0.3381], ["Ca", 0.2383, 0.7345, 0.8241], ["O", 0.3591, 0.7629, 0.6628], ["O", 0.7813, 0.029, 0.8517], ["Ca", 0.274, 0.4278, 0.8448], ["Ca", 0.8282, 0.6346, 0.152], ["O", 0.1354, 0.8752, 0.3546], ["Ca", 0.2658, 0.3076, 0.2851], ["O", 0.0655, 0.3336, 0.2114], ["Ca", 0.5608, 0.7998, 0.7376], ["O", 0.3757, 0.3961, 0.6849], ["O", 0.9486, 0.7921, 0.1511], ["O", 0.821, 0.184, 0.6169], ["Ca", 0.7548, 0.8939, 0.2135], ["Sc", 0.2981, 0.6315, 0.1158], ["O", 0.1853, 0.5653, 0.7179], ["Ca", 0.0469, 0.2166, 0.5375], ["O", 0.7292, 0.0144, 0.0663], ["O", 0.4763, 0.134, 0.0079], ["Sc", 0.6654, 0.4105, 0.2369], ["O", 0.5506, 0.5956, 0.7615], ["O", 0.9148, 0.5867, 0.3465], ["Sc", 0.2854, 0.826, 0.2787], ["O", 0.9084, 0.5845, 0.7136], ["Ca", 0.0319, 0.9271, 0.5278], ["O", 0.592, 0.1897, 0.7872], ["Sc", 0.3406, 0.5405, 0.3722], ["O", 0.7484, 0.6451, 0.5625], ["Ca", 0.7595, 0.2887, 0.7753], ["Ca", 0.7305, 0.8579, 0.9436], ["Ca", 0.5462, 0.4311, 0.5222], ["O", 0.8006, 0.3295, 0.1825], ["O", 0.5849, 0.9008, 0.577], ["O", 0.5078, 0.2357, 0.5289], ["Sc", 0.5199, 0.2439, 0.3667], ["O", 0.5512, 0.301, 0.1865], ["O", 0.1333, 0.8586, 0.692], ["O", 0.9167, 0.246, 0.8829], ["O", 0.4006, 0.9137, 0.1887], ["Ca", 0.557, 0.7029, 0.2013]]}, "structure_after_r2scan": {"lattice_angstrom": [[11.711, 0.205, -0.147], [0.205, 12.059, 0.263], [-0.147, 0.263, 11.981]], "sites_fractional": [["O", 0.9814, 0.7326, 0.5273], ["O", 0.2324, 0.5106, 0.2231], ["Sc", 0.8965, 0.5936, 0.5377], ["Ca", 0.5564, 0.0785, 0.6472], ["Ca", 0.3617, 0.0613, 0.8586], ["O", 0.1929, 0.5618, 0.4685], ["O", 0.7454, 0.7461, 0.8004], ["Ca", 0.0191, 0.9566, 0.2072], ["Ca", 0.4756, 0.7648, 0.4852], ["O", 0.6991, 0.4237, 0.6493], ["Ca", 0.8104, 0.3463, 0.5092], ["O", 0.6216, 0.8151, 0.3402], ["Sc", 0.0347, 0.7259, 0.0404], ["Ca", 0.5119, 0.9742, 0.3622], ["Ca", 0.7436, 0.8256, 0.4906], ["Ca", 0.359, 0.0832, 0.1477], ["Ca", 0.2288, 0.0509, 0.3758], ["O", 0.9996, 0.8377, 0.9108], ["Ca", 0.4794, 0.8628, 0.0151], ["O", 0.4108, 0.6877, 0.0226], ["O", 0.6622, 0.3582, 0.3908], ["O", 0.1625, 0.2984, 0.6941], ["Ca", 0.3998, 0.5786, 0.6622], ["Ca", 0.5707, 0.5783, 0.9667], ["O", 0.9177, 0.2145, 0.4005], ["O", 0.1151, 0.3663, 0.9163], ["O", 0.3476, 0.8988, 0.4209], ["Ca", 0.1268, 0.4518, 0.0772], ["O", 0.1823, 0.0471, 0.1935], ["Ca", 0.6804, 0.1674, 0.1526], ["O", 0.8764, 0.9255, 0.3538], ["O", 0.9853, 0.436, 0.5365], ["Sc", 0.8733, 0.0559, 0.71], ["O", 0.1734, 0.6234, 0.9809], ["O", 0.2931, 0.2747, 0.1016], ["Ca", 0.8414, 0.3874, 0.9969], ["Ca", 0.7975, 0.0787, 0.4422], ["O", 0.853, 0.9431, 0.6006], ["O", 0.4516, 0.5848, 0.4875], ["O", 0.1846, 0.3258, 0.4616], ["O", 0.6516, 0.7809, 0.0755], ["O", 0.3592, 0.6888, 0.2774], ["Sc", 0.117, 0.9413, 0.8356], ["Ca", 0.1257, 0.1891, 0.0748], ["Sc", 0.0847, 0.2205, 0.824], ["O", 0.9555, 0.5668, 0.0379], ["Sc", 0.6235, 0.0935, 0.9111], ["O", 0.3718, 0.0807, 0.6802], ["O", 0.942, 0.1277, 0.1323], ["Sc", 0.1517, 0.4364, 0.5841], ["Ca", 0.2866, 0.9375, 0.6176], ["Ca", 0.0613, 0.4643, 0.3527], ["Sc", 0.4449, 0.2989, 0.0473], ["O", 0.5485, 0.953, 0.8588], ["Sc", 0.8553, 0.1165, 0.9814], ["O", 0.727, 0.226, 0.9769], ["Sc", 0.7291, 0.5814, 0.7357], ["O", 0.644, 0.1038, 0.326], ["O", 0.1793, 0.1102, 0.9163], ["Ca", 0.0441, 0.5381, 0.8446], ["Ca", 0.5549, 0.3866, 0.7889], ["O", 0.442, 0.4207, 0.9338], ["Ca", 0.9164, 0.7775, 0.7199], ["O", 0.1456, 0.0578, 0.5297], ["O", 0.2802, 0.8962, 0.8765], ["O", 0.7215, 0.4675, 0.8766], ["O", 0.6415, 0.5551, 0.158], ["O", 0.1614, 0.7688, 0.153], ["O", 0.0342, 0.0755, 0.7476], ["O", 0.3861, 0.1461, 0.3218], ["Sc", 0.931, 0.249, 0.2425], ["O", 0.4178, 0.3915, 0.3677], ["Ca", 0.171, 0.7026, 0.592], ["Ca", 0.3348, 0.2397, 0.5832], ["Ca", 0.9946, 0.7473, 0.3335], ["Ca", 0.2903, 0.7181, 0.8532], ["O", 0.3583, 0.7593, 0.6568], ["O", 0.7902, 0.0329, 0.8499], ["Ca", 0.2791, 0.3981, 0.8215], ["Ca", 0.8221, 0.6211, 0.1656], ["O", 0.1268, 0.876, 0.3561], ["Ca", 0.2707, 0.3133, 0.2852], ["O", 0.068, 0.3296, 0.211], ["Ca", 0.5686, 0.8069, 0.7358], ["O", 0.3989, 0.3921, 0.6718], ["O", 0.9135, 0.7874, 0.148], ["O", 0.8352, 0.1915, 0.6205], ["Ca", 0.7439, 0.8901, 0.2096], ["Sc", 0.2791, 0.6474, 0.1229], ["O", 0.1989, 0.5523, 0.7205], ["Ca", 0.0499, 0.2105, 0.5502], ["O", 0.732, 0.0151, 0.0605], ["O", 0.4811, 0.1382, 0.0061], ["Sc", 0.6565, 0.4108, 0.2357], ["O", 0.5506, 0.6102, 0.7722], ["O", 0.907, 0.5849, 0.3471], ["Sc", 0.2777, 0.8423, 0.2731], ["O", 0.9135, 0.5871, 0.7156], ["Ca", 0.0227, 0.9217, 0.5114], ["O", 0.5996, 0.1989, 0.7823], ["Sc", 0.3357, 0.5428, 0.3738], ["O", 0.7427, 0.6551, 0.5694], ["Ca", 0.7703, 0.2872, 0.7735], ["Ca", 0.7694, 0.8541, 0.9471], ["Ca", 0.5425, 0.4162, 0.5238], ["O", 0.7989, 0.3401, 0.1784], ["O", 0.5798, 0.9052, 0.5649], ["O", 0.5188, 0.2168, 0.5233], ["Sc", 0.5249, 0.2372, 0.3627], ["O", 0.5473, 0.3013, 0.1823], ["O", 0.1145, 0.8498, 0.6964], ["O", 0.9285, 0.24, 0.8886], ["O", 0.4154, 0.9072, 0.187], ["Ca", 0.5419, 0.7107, 0.2127]]}, "run_times": ["r²SCAN and HSE06 on the channel's crystal in our DFT code (8 atoms): 8 s on 16 vCPUs (Intel Xeon).", "melt and quench of the insulator on the channel with PET-MAD, 10 runs (281 atoms): 759 to 2,661 s each on 16 vCPUs (AMD EPYC, Intel Xeon).", "r²SCAN relaxation of the stack in our DFT code, 10 runs (377 atoms): 207 to 1,723 s each on 16 vCPUs (AMD EPYC, Intel Xeon).", "melt, quench and vibrations of the glass with PET-MAD, on its energy's gradient, 6 runs (114 atoms): 3,445 to 3,578 s each on 4 vCPUs (AMD EPYC).", "r²SCAN relaxation of the glass in our DFT code, 6 runs (114 atoms): 87 to 284 s each on 16 vCPUs (AMD EPYC).", "levels of the glass in our DFT code, once with HSE06 and twice with dielectric-dependent PBE0, 6 runs (114 atoms): 298 to 700 s each on 16 vCPUs (AMD EPYC, Intel Xeon)."]}